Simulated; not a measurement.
{"formula": "FePd2Pt", "space_group": "P4/mmm", "property": "magnetocrystalline anisotropy and orbital moments", "method": {"name": "r²SCAN with spin–orbit coupling, in the projected form, by second variation, summed by tetrahedra", "program": "dft", "known_error": "On 20 ferromagnetic metals in our tests, given their measured structures and orders, it had the measured easy direction for 16 and the anisotropy constant within a factor of two for 10, but another order can reverse its sign. r²SCAN has no unique form for spins that can tilt. On 60 random magnets with small cells, in the DFT code but with smearing, older PAW data and coarser k-meshes, the spin–orbit part in its multicollinear form, which we trust less, differed from the projected form's by a median of 21%, and had the other sign for 6. In the projected form, second variation came within 10% of self-consistent runs for 56 of the 58 of those that had both."}, "notes": ["With so heavy an element, second variation can be a third off a self-consistent result.", "The anisotropy is for 0 K, and includes the dipolar energy. We haven't tested the orbital moments against measurements.", "The remaining notes are on the crystal's structure and ground state.", "r²SCAN puts the magnetic metals Cr, Fe and Co too low in energy beside many of their compounds, so one that has been made can seem unstable, most of all where that element is among its competing phases.", "r²SCAN can give a metal moments that are too large, or that the real one lacks, and can choose the wrong order."], "caution": "Some of these results are doubtful; see the notes after them.", "values": {"anisotropy_constant_MJ_per_m3": 0.047, "anisotropy_energy_meV_per_magnetic_atom": 0.017, "easy_axis": "c", "direction_is_clear_of_the_k_point_error": false, "spin_magnetisation_T": 0.81, "orbital_moments_μB": {"spins along c": {"Fe": 0.064, "Pd": 0.025, "Pt": 0.016}, "spins along a": {"Fe": 0.055, "Pd": 0.025, "Pt": 0.043}}}, "structure": {"cell": {"a": 2.731, "c": 7.734}, "sites": [["Fe", "1a", 0, 0, 0], ["Pd", "2h", 0.5, 0.5, 0.2328], ["Pt", "1b", 0, 0, 0.5]], "relaxed_in": "r²SCAN", "starting_structure": "a calculated one from the Alexandria database"}, "ground_state": {"method": "r²SCAN", "program": "dft", "energy_above_hull_meV_per_atom": 77, "magnetic_order": "ferromagnetic", "kind_of_order_is_decided_in_this_method": false}, "notes_on_the_results": {"notes": ["Spin–orbit coupling is added to the collinear state by second variation. In r²SCAN the spin moments within atomic spheres are Fe 3.36, Pd 0.35, Pt 0.11 μB. The magnetic atoms are taken to be those of Fe.", "The easy axis comes out as c. Spins at right angles to it, along a, cost 0.017 meV per magnetic atom more, so K = 0.047 MJ/m³, to within about 0.344 from the k-points and how they are summed. K is too near its error, so which direction is easier isn't settled.", "In meV per magnetic atom, the energy along a less that along c is made of −0.118 from spin–orbit coupling in second variation with smearing, +0.248 from removing the smearing and −0.113 from the dipolar fields between the atoms (without a sample's shape). Half the change in each element's spin–orbit energy is Fe +0.085, Pd −0.318, Pt −0.152. That splits what two elements cause together equally between them, and would add up to the first part if second order were exact. Here the shares add up to −0.385, which is far from it, so they are at best a rough guide to which element causes the anisotropy.", "Orbital moments are means over a site's atoms, projected on orthogonalised (Löwdin) atomic orbitals, in second variation, and positive where parallel to the atom's spin.", "The anisotropy field 2|K|/M would be 0.144 T and the hardness 0.30, but no field, magnetic hardness or energy product is given as a value, since K's sign isn't settled.", "The dipolar part is summed over the spin density of the run without spin–orbit coupling. It leaves out each atom's field on itself, taking an atom to be all the points that lie nearest to it. With touching spheres as the atoms, it would be −0.112 meV per magnetic atom, in place of −0.113.", "In its projected form, r²SCAN sees the spin density only along the direction that is being tested, so a tilt of the spins away from that direction has no exchange field.", "By the DFT code's own check, second variation's spin–orbit part may be off even in sign, through terms of higher order in the coupling or too coarse a k-mesh.", "The finest k-mesh has 26,460 points. The directions' energies are summed on it by tetrahedra, which have no smearing but converge more slowly with the k-mesh. The density, the spin and orbital moments and the elements' shares have a Gaussian smearing of 0.1 eV. The PAW data and the cutoff, of 627 eV, are the defaults of the DFT code.", "The remaining notes are on the crystal's structure and ground state.", "The magnetic order is undecided, since the lowest states are too close to rank with confidence."]}, "run_times": {"this_property": ["r²SCAN single point (4 atoms, 980 k-points, spin-polarised): 16 s on 4 vCPUs (Intel Xeon).", "NumPy and SciPy, dipolar sum over the spin density: 2 s on 4 vCPUs (Intel Xeon).", "r²SCAN single point with force-theorem magnetic anisotropy, continued from the converged state, 2 runs (4 atoms, 980 k-points, spin-polarised): 1.8 min (7,840-point k-mesh for the non-self-consistent bands) and 3.5 min (26,460-point k-mesh for the non-self-consistent bands) on 4 vCPUs (Intel Xeon).", "Together these used 22 vCPU-minutes."]}}